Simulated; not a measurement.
{"property": "core-level binding energies and their shifts (XPS)", "surface": "α-cristobalite SiO₂(101) with 4.9 single silanols per nm²", "species": "What this step leaves on the surface.", "step": "Co-reactant's ligand exchange, on α-cristobalite SiO₂(101) with 4.9 single silanols per nm²: first SiH₂(NEt₂)₂ binds at O–H and loses NEt₂ as HNEt₂; and in this step NH₃ replaces the grafted group's NEt₂ with NH₂, releasing HNEt₂", "equation": "O–SiH₂(NEt₂)* + NH₃ → O–SiH₂(NH₂)* + HNEt₂", "notation": "A star marks what is bound to the surface. The atoms before a grafted atom count the surface's hydrogens that its ligands have taken, and it may be bonded to more. NEt₂ is diethylamido.", "molecules": ["SiH₂(NEt₂)₂, bis(diethylamino)silane (BDEAS)", "NH₃, ammonia", "HNEt₂, diethylamine"], "structure_from": "r²SCAN+rVV10 in our DFT code relaxed it, after a search with a learned potential. In that functional the step's energy is -0.00 eV, where a negative one is downhill. That doesn't show that the step occurs, and the product may have lower forms.", "series": ["Core levels after a step on several surfaces: first SiH₂(NEt₂)₂ binds at X–H and loses NEt₂ as HNEt₂; and in this step NH₃ replaces the grafted group's NEt₂ with NH₂, releasing HNEt₂, changing the surface", "Core levels after a step on α-cristobalite SiO₂(101) with 4.9 single silanols per nm²: first SiH₂L₂ binds at O–H and loses L as HL; and in this step NH₃ replaces the grafted group's L with NH₂, releasing HL, changing the ligand L", "Core levels after a step on α-cristobalite SiO₂(101) with 4.9 single silanols per nm²: first SiH₂(NEt₂)₂ binds at O–H and loses NEt₂ as HNEt₂; and in this step NH₃ replaces the grafted group's L with NH₂, releasing HL, changing which ligand L reacts", "Core levels after a step on α-cristobalite SiO₂(101) with 4.9 single silanols per nm²: first SiH₂(NEt₂)₂ binds at O–H and loses NEt₂ as HNEt₂; and in this step HY replaces the grafted group's NEt₂ with Y, releasing HNEt₂, changing the molecule HY"], "slab": "The slab was cut from the bulk crystal, with two sheets of tetrahedra. Its lowest layers are held at the bulk's places, and their cut bonds are capped with H. Its top was annealed with the learned potential PET-MAD-S 1.6, and r²SCAN+rVV10 then chose among several forms. Here its cell has 64 O, 33 Si, 19 H and N in all, on 1.63 nm², which makes 0.61 of the added species per nm².", "definition": "A binding energy is the energy that takes one electron out of that atom's core shell, with the other electrons relaxed and the nuclei held, as in the main line of an X-ray photoelectron spectrum (XPS). It counts from the clean face's vacuum level, with the substrate's own lines held where they are on the clean face, as spectra are aligned in practice. A measured spectrum counts from the sample's Fermi level, and so lies several eV lower, so it's the distances between the lines here, the substrate's included, that compare with one. A shift is this line less the other, so that a positive one is a higher binding energy. Its initial-state part is the change in the depth of the shell's Kohn–Sham level without a hole, and its final-state part is the rest, which is negative where the hole is better screened. Satellites, multiplets and vibrations are left out.", "method": "Plane-wave PAW DFT in VASP 6.6.1, in r²SCAN, HSE06 and PBEsol, all on that one structure, with a cutoff of 450 eV, real-space projectors, Gaussian smearing of 0.05 eV, the Γ point, and the Coulomb kernel cut off across the vacuum. The PAW files are O, Si_GW, H and N_GW. Each energy is the difference of two self-consistent total energies, with and without the hole (ΔSCF). The hole is spherical and has no spin, and the rest of the core is frozen. The runs have no spin. The electron leaves the slab. Our own classical correction turns the thin slab, with a hole in every cell, into a thick solid with one hole. It treats the hole as a charge in a layered dielectric (after Komsa and Pasquarello, Phys. Rev. Lett. 110, 095505, 2013), whose permittivity is the slab's own answer to a field in r²SCAN. With a hole the bands' fillings are held, with few or no empty bands, so VASP's warnings of too few bands and of their order are expected. The energy is minimised until a step gains under 3 meV, or for at most 16 steps (twice, if those still gain over 30), in PBEsol from the ground state's orbitals, and then in each other functional from the last one's. That aims at the state which grows out of the ground state, though where the hole pulls an empty level down, electrons can drift into it. Charges are Bader's, from critic2, and count the hole's own. They're only a rough guide to a shift, since a hole makes its atom's basin swell, and the border between two atoms of one element moves easily. So a species' gain of Bader electrons overstates what the hole draws from the slab, most of all where its atom is bonded to the surface. A bond here is a distance within about 0.4 Å of the sum of two covalent radii. For H that is 0.3 Å, so a line's fragment may be named without an H that bridges to the surface.", "scale": "The calculation gives only differences, so each functional is made to match one measured line of each element, which no shift depends on: Si 2p3/2 at 107.1 eV in SiH4 gas (our estimate from the 107.3 eV that Ozaki et al., 2016 give for Si 2p, which we take for the doublet's centre); N 1s at 405.52 eV in NH3 gas (as given by Jana and Herbert, 2023); O 1s at 539.9 eV in H2O gas (as given by Ozaki et al., 2016).", "known_errors": "Our lab check was on OH, water and small molecules on oxides, half of them on TiO₂. r²SCAN missed 14 measured shifts between two lines of one element in one sample by 0.30 eV on average, or 11% of their mean size (HSE06 by 0.31 eV and PBEsol by 0.29 eV), and by 1.1 at most, and had the right sign in 14 of the 14 of 0.2 eV or more. It missed 4 distances between lines of unlike elements by 0.34 eV on average, or 0.16% (HSE06 by 0.26 eV and PBEsol by 0.53 eV), and by 0.5 at most. That met our own marks. It had no case like this one, with such a species on this sort of substrate, so these values' errors may be larger. On the molecules by which we chose the PAW files, r²SCAN's shifts differed on average from those of all-electron PySCF, whose whole core relaxes, by 0.18 eV for Si (7%; 6 molecules; 0.11 eV in the final-state part alone), 0.04 eV for N (1%; 8 molecules; 0.02 eV in the final-state part alone) and 0.03 eV for O (2%; 8 molecules; 0.05 eV in the final-state part alone). In tests on a few insulators and semiconductors, a line moved by 0.03 eV on average and 0.16 at most with the holes twice as far apart, at the same coverage (21 holes, in PBEsol); by 0.03 eV on average and 0.10 at most with a thicker slab (9 holes, in PBEsol); by 0.01 eV on average and 0.08 at most with a finer k-mesh (15 holes, in PBEsol); by 0.03 eV on average and 0.13 at most with a cutoff of 600 eV and exact projectors (9 holes, in r²SCAN). Between our thin slabs of one compound, the distance of the substrate's own lines from each other varies by up to about 0.4 eV (0.7 in SrTiO₃). No shift of a surface species from a free molecule was checked against measurements, and such a one also has the error of the face's vacuum level. The lines are for this coverage, and include the field of the species in the other cells. In three PBEsol tests outside metals, a quarter of the coverage moved a line by 0.14 to 0.37 eV, or 14 to 27% of the species' change to the vacuum level. A line also depends on its structure: bonds 0.02 Å shorter moved one molecule's Hf 4f by 0.22 eV.", "substrate": {"about": "Its own lines are of a hole on one atom near the clean slab's middle, which is only 4 Å under its outermost atoms, moved by their initial-state shifts to the mean of that element's atoms there.", "binding_energy_eV": {"Si 2p3/2": {"r²SCAN": 108.64, "HSE06": 108.69, "PBEsol": 108.4}, "O 1s": {"r²SCAN": 537.97, "HSE06": 537.95, "PBEsol": 537.94}}, "electronic_permittivity_in_the_slab's_middle_in_r²SCAN": 2.2, "change_of_the_vacuum_level_from_the_clean_face's_in_r²SCAN_eV": -0.37}, "lines": [{"line": "Si 2p3/2", "atom": "Si1", "which_is": "Si in H4NSi, bonded to 2 H and N, and to O of the surface", "atoms_like_it_with_itself": 1, "bond_lengths_ang": {"H": [1.48, 1.48], "N": [1.74], "surface O": [1.62]}, "height_over_the_clean_face's_outermost_heavy_atom_ang": 1.5, "binding_energy_eV": {"r²SCAN": 107.68, "HSE06": 107.71, "PBEsol": 107.57}, "shifts": [{"from": "the substrate's own line", "eV": {"r²SCAN": -0.96, "HSE06": -0.98, "PBEsol": -0.83}, "initial-state_part_in_r²SCAN_eV": -1.03, "final-state_part_in_r²SCAN_eV": 0.07}, {"from": "free SiH2(NEt2)2's Si bonded to 2 H and 2 N", "eV": {"r²SCAN": 1.56, "HSE06": 1.55, "PBEsol": 1.51}, "initial-state_part_in_r²SCAN_eV": 1.64, "final-state_part_in_r²SCAN_eV": -0.08}], "in_r²SCAN": {"bader_charge_without_and_with_the_hole_e": [2.91, 2.58], "species'_gain_of_bader_electrons_with_the_hole": 0.23, "correction_for_the_hole's_images_already_included_eV": 2.21}}, {"line": "N 1s", "atom": "N2", "which_is": "N in H4NSi, bonded to 2 H and Si", "atoms_like_it_with_itself": 1, "bond_lengths_ang": {"H": [1.01, 1.02], "Si": [1.74]}, "hydrogen_bonds": ["accepted from O, 1.78 Å from the H"], "height_over_the_clean_face's_outermost_heavy_atom_ang": 1.3, "binding_energy_eV": {"r²SCAN": 404.89, "HSE06": 404.91, "PBEsol": 404.91}, "shifts": [{"from": "free NH3's N bonded to 3 H", "eV": {"r²SCAN": -0.63, "HSE06": -0.61, "PBEsol": -0.61}, "initial-state_part_in_r²SCAN_eV": 1.09, "final-state_part_in_r²SCAN_eV": -1.72}], "in_r²SCAN": {"bader_charge_without_and_with_the_hole_e": [-1.61, -1.41], "species'_gain_of_bader_electrons_with_the_hole": 0.14, "correction_for_the_hole's_images_already_included_eV": 2.2}}, {"line": "O 1s", "atom": "O3", "which_is": "surface O bonded to Si, and to Si of the species", "atoms_like_it_with_itself": 1, "bond_lengths_ang": {"Si": [1.6], "species Si": [1.62]}, "height_over_the_clean_face's_outermost_heavy_atom_ang": 0.1, "binding_energy_eV": {"r²SCAN": 538.01, "HSE06": 537.96, "PBEsol": 538.01}, "shifts": [{"from": "the substrate's own line", "eV": {"r²SCAN": 0.04, "HSE06": 0.01, "PBEsol": 0.07}, "initial-state_part_in_r²SCAN_eV": -0.09, "final-state_part_in_r²SCAN_eV": 0.13}], "in_r²SCAN": {"bader_charge_without_and_with_the_hole_e": [-1.63, -0.91], "correction_for_the_hole's_images_already_included_eV": 2.09}}], "agreement_of_the_functionals": {"shifts_whose_sign_they_agree_on": 3, "shifts_whose_sign_they_disagree_on": 0, "other_shifts_within_0.1_eV_of_zero_in_one_or_more": 1, "their_mean_span": "0.07 eV, or 9% of the shifts' mean size"}, "clean_face's_top_atoms'_binding_energies_in_r²SCAN_eV": ["O bonded to H and Si, 0.3 Å deep: 538.52", "Si bonded to 4 O, 1.4 Å deep: 108.74", "O bonded to 2 Si, 1.3 Å deep: 538.13", "Si bonded to 4 O, 1.8 Å deep: 108.64", "O bonded to 2 Si, 1.9 Å deep: 538.04", "Si bonded to 4 O, 2.3 Å deep: 108.73", "O bonded to 2 Si, 2.9 Å deep: 537.98", "Si bonded to 4 O, 2.9 Å deep: 108.63"], "structure": {"about": "In Å, with z along the outward normal. The atoms with lines are numbered, and the rest of the species and the slab's nearest atoms follow.", "cell_ang": [[12.857, 0.0, 0.0], [-2.052, 12.692, 0.0], [0.0, 0.0, 21.0]], "atoms": ["Si1 0.00 0.00 0.00", "N2 -1.46 -0.92 -0.16", "O3 0.30 0.74 -1.41", "H 1.18 -0.83 0.33", "H -0.26 1.00 1.06", "H -1.33 -1.81 -0.64", "H -1.97 -1.09 0.70", "Si 0.45 1.40 -2.86", "H -2.63 -0.04 -1.17", "O 0.44 -2.84 -1.75", "H 1.34 -2.72 -1.41", "O 1.69 2.43 -2.81", "O -0.91 2.20 -3.22", "O 0.65 0.25 -3.98", "O -3.25 0.42 -1.80", "O -2.58 -1.67 -3.32", "Si 0.31 -3.46 -3.25", "O -1.23 -3.84 -3.53", "O 2.83 -0.95 -3.24"]}, "run_times": ["the ground state of a slab in VASP, in PBEsol and then r²SCAN and then HSE06, with its answer to a field (117 atoms): 1,692 s on 16 vCPUs (AMD EPYC).", "a core hole of a slab in VASP, in PBEsol and then r²SCAN and then HSE06, 3 runs (117 atoms): 544 to 696 s each on 16 vCPUs (AMD EPYC)."]}